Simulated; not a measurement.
{"formula": "TiSn9O20", "space_group": "C2/m", "property": "surface energy and band edges", "of": {"face": "(1 1 -1)", "terminations": ["5 O, with 5 Sn at 0.93 Å beneath it as cut", "5 O, with TiSn4 at 0.91 Å beneath it as cut"]}, "method": {"name": "r²SCAN on a slab, with HSE06 for the band edges that are marked so", "program": "dft", "known_error": "In our tests on ten faces, ionisation energies were on average 0.4 eV off in HSE06 and 0.8 in r²SCAN, and up to 1.1 and 1.7 too low (MgO), and seven faces' affinities 0.3 and 0.4 eV off on average, and up to 0.9 and 1.2; the surface energy is untested."}, "notes": ["The cut breaks 11.9 Sn–O (2.05 to 2.08 Å) and 1.3 Ti–O (2.00 Å) bonds per nm², for the two new faces together.", "The slab's two sides differ, so its energy and stress are their means, and any pair of numbers is in the order of the terminations.", "The slab is bare and stoichiometric. A learned potential (PET-OMat) chose its cut and starting positions, from which r²SCAN relaxed it, with its middle held. A reconstruction may have been missed.", "The values leave out spin–orbit coupling.", "The remaining notes are on the crystal's structure and ground state.", "The gap in r²SCAN is typically 20 to 30% too narrow, by our tests."], "values": {"mean_surface_energy_J_per_m2": 1.39, "ionisation_energy_eV": [8.36, 8.22], "electron_affinity_eV": [6.16, 6.02], "ionisation_energy_hse06_eV": [9.26, 9.11], "electron_affinity_hse06_eV": [5.99, 5.84], "mean_tensile_surface_stress_averaged_over_directions_N_per_m": 1.7, "outer_atoms_move_out_from_slab_middle_A": [{"O": 0.14}, {"O": {"least": 0.02, "greatest": 0.18}}]}, "structure": {"cell": {"a": 14.379, "b": 6.705, "c": 7.425, "beta": 92.48}, "sites": [["Ti", "2a", 0, 0, 0], ["Sn", "2c", 0, 0, 0.5], ["Sn", "4i", 0.1976, 0, 0.1988], ["Sn", "4i", 0.1994, 0, 0.7015], ["Sn", "4i", 0.3992, 0, 0.4013], ["Sn", "4i", 0.4012, 0, 0.9022], ["O", "4g", 0, 0.2987, 0], ["O", "4i", 0.0565, 0, 0.2469], ["O", "4i", 0.1329, 0, 0.9428], ["O", "4i", 0.2599, 0, 0.4554], ["O", "4i", 0.338, 0, 0.1451], ["O", "4i", 0.4618, 0, 0.6567], ["O", "8j", 0.1009, 0.1946, 0.5952], ["O", "8j", 0.1999, 0.3056, 0.1976]], "relaxed_in": "r²SCAN", "starting_structure": "a calculated one from the Materials Project", "slab": {"atoms": 150, "thickness_A": 23.7, "surface_cell": {"a": 7.93, "b": 10.0, "gamma": 71.8}}}, "ground_state": {"method": "r²SCAN", "program": "dft", "energy_above_hull_meV_per_atom": 11, "magnetic_order": "none"}, "run_times": {"this_property": ["The learned potential PET-OMat, first guess at the structure, which DFT may not use (30 atoms): 18 s on 4 vCPUs (Intel Xeon).", "The learned potential PET-OMat, screening and relaxations of candidate slabs, 3 runs (at most 128 atoms): from 98 s (1 face) to 14 min (15 faces) on 16 vCPUs (AMD EPYC), summing to 18 min.", "r²SCAN relaxation in a fixed cell, 5 runs (6 k-points, cell with vacuum): from 47 s (120 atoms, 6 steps) to 5.7 min (180 atoms, 7 steps) on 16 vCPUs, summing to 16 min.", "r²SCAN relaxation in a fixed cell (120 atoms, 6 k-points, cell with vacuum, 8 steps): 6 s on one H100 GPU.", "r²SCAN single point, 2 runs (120 atoms, 6 k-points, cell with vacuum): 4 s each on one H100 GPU.", "r²SCAN single point, 3 runs (30 atoms): from 42 s to 1.7 min (both of those: 48 k-points) on 4 vCPUs, summing to 3.7 min.", "r²SCAN single point, 8 runs (cell with vacuum): from 11 s (120 atoms, 2 k-points) to 3.6 min (150 atoms, 6 k-points) on 16 vCPUs, summing to 9.9 min.", "r²SCAN single point with band energies, 3 runs (6 k-points, cell with vacuum): from 6.0 min (180 atoms, bands at 14 k-points) to 7.3 min (150 atoms, bands at 17 k-points) on 16 vCPUs (Intel Xeon), summing to 20 min.", "r²SCAN single point with band energies, 2 runs (30 atoms, bands at 1 k-point): 28 s (36 k-points) and 32 s (3×3×3 k-mesh) on 4 vCPUs (Intel Xeon).", "HSE06 single point (30 atoms, 36 k-points): 38 s on 16 vCPUs (Intel Xeon).", "HSE06 single point, 3 runs (cell with vacuum): from 69 s to 3.5 min (both of those: 120 atoms, 2 k-points) on 16 vCPUs, summing to 6.3 min.", "Together these used 19 vCPU-hours and 14 s of an H100.", "These runs were for 3 cuts of its faces together."]}}